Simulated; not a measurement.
{"formula": "VWFe2", "space_group": "P4/mmm", "property": "magnetic ordering temperature, exchange couplings and magnons", "method": {"name": "r²SCAN linear response, with a classical Monte Carlo", "program": "The DFT code and UppASD 6.0.2"}, "notes": ["The spins are turned slightly, with all the electrons free to relax, and the energy is mapped on E = −Σ J e·e over pairs of unit vectors, so a positive J favours parallel spins.", "The Curie–Weiss temperature is much rougher than an ordering temperature, and can have the wrong sign where couplings compete.", "A coupling's neighbours are the number of such pairs that an atom of its first site has, on average.", "The values leave out spin–orbit coupling.", "The remaining notes are on the crystal's structure and ground state.", "r²SCAN puts the magnetic metals Cr, Fe and Co too low in energy beside many of their compounds, so one that has been made can seem unstable, most of all where that element is among its competing phases.", "r²SCAN can give a metal moments that are too large, or that the real one lacks, and can choose the wrong order."], "caution": "Some of these results are doubtful; see the notes after them.", "values": {"curie_temperature_K": 834, "mean_field_temperature_K": 1040, "curie_weiss_temperature_K": -1050, "model_keeps_the_order": true, "magnon_bandwidth_meV": 587, "spin_wave_stiffness_meV_Å2": 913, "exchange_stiffness_pJ_per_m": 22, "mean_spins_with_what_they_induce_μB": {"V": 1.31, "Fe": 2.25}, "chief_couplings": [{"pair": "V–Fe", "distance_Å": 2.53, "neighbours": 8, "spins": "opposed", "J_meV": -38.2}, {"pair": "V–Fe", "distance_Å": 4.89, "neighbours": 16, "spins": "opposed", "J_meV": -5.0}, {"pair": "V–Fe", "distance_Å": 5.04, "neighbours": 8, "spins": "opposed", "J_meV": -5.2}, {"pair": "Fe–Fe", "distance_Å": 2.82, "neighbours": 1, "spins": "parallel", "J_meV": 20.5}, {"pair": "Fe–Fe", "distance_Å": 2.96, "neighbours": 4, "spins": "parallel", "J_meV": -1.5}, {"pair": "Fe–Fe", "distance_Å": 3.17, "neighbours": 1, "spins": "parallel", "J_meV": 14.2}, {"pair": "Fe–Fe", "distance_Å": 4.09, "neighbours": 4, "spins": "parallel", "J_meV": -9.6}, {"pair": "Fe–Fe", "distance_Å": 4.19, "neighbours": 4, "spins": "parallel", "J_meV": -10.6}, {"pair": "Fe–Fe", "distance_Å": 5.25, "neighbours": 4, "spins": "parallel", "J_meV": 7.6}, {"pair": "V–V", "distance_Å": 2.96, "neighbours": 4, "spins": "parallel", "J_meV": -9.8}]}, "structure": {"cell": {"a": 2.961, "c": 5.995}, "sites": [["V", "1a", 0, 0, 0], ["W", "1b", 0, 0, 0.5], ["Fe", "2h", 0.5, 0.5, 0.2355]], "relaxed_in": "r²SCAN", "starting_structure": "a calculated one from the Alexandria database"}, "ground_state": {"method": "r²SCAN", "program": "dft", "energy_above_hull_meV_per_atom": 198, "magnetic_order": "ferrimagnetic"}, "notes_on_the_results": {"notes": ["In this calculation it is a metal. The moment on W (0.14 μB) counts as induced, and not as a spin. Induced moments are by Hirshfeld's partitioning.", "All of one atom's couplings add up to: V +373, Fe +201 meV. In such a sum each counts as positive where it favours this order. The model fades them out between 12 and 24 Å, and each sum is of the faded ones, though the chief couplings are given whole. In the model, parallel spins lie 309 meV per spin above this order, with the structure held.", "In the model this order is stable against every small turn, so no spiral, canting or other order lies lower.", "Couplings that oppose this order cancel 37% of those that favour it. The Monte Carlo's figure is sensitive to errors in that share. In a ferrimagnet the Curie–Weiss temperature describes only the susceptibility far above the transition, and says little about the transition itself.", "The magnons are from linear spin-wave theory without anisotropy. Their stiffness is the geometric mean of three principal values that run from 780 to 1200 meV Å². The higher magnons would be broadened by the electrons' spin flips.", "The response is on a k-mesh of 1,728 points, with a smearing of 0.1 eV.", "A metal's distant couplings converge slowly. In our test on 142 metals of up to 16 atoms, by the force theorem, a k-mesh 1.5 times as fine, with the couplings faded out by 36 Å, changed the mean-field temperature by a median 1%. It changed those stiffnesses and magnon speeds that we would give as values by a median 3%, and one in ten by over 14%, and it reversed the order's stability against small turns in 9 of the metals."]}, "run_times": {"this_property": ["r²SCAN single point (4 atoms, 294 k-points, spin-polarised, light settings): 5 s on 4 vCPUs (Intel Xeon).", "r²SCAN single point with exchange couplings (4 atoms, 1,728 k-points, spin-polarised): 6.7 min on 4 vCPUs (Intel Xeon).", "UppASD, classical Heisenberg Monte Carlo temperature scan with the model's ground state and spin waves (3 spins and 4,962 couplings per cell, supercells of some thousands of spins): 9.9 min on 4 vCPUs (AMD EPYC).", "Together these used 67 vCPU-minutes."]}}